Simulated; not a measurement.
{"formula": "BaSrSn6", "space_group": "R-3m", "property": "relaxed structure and formation energy", "method": {"name": "r²SCAN", "program": "dft", "known_error": "On alloys and other crystals with few anions or none in our tests, it missed measured formation enthalpies by 0.05 eV per atom and volumes by 1.5% on average. Its competing phases and elements may have used any of our builds. Put on one zero, their energies agreed within 0.13 meV per atom in nine of ten, but about one magnetic run in fifty ended in another state."}, "notes": ["DFT took every step of the relaxation. No distortion of lower symmetry was looked for, except any that an order of spins or orbitals brings, so the crystal may be unstable against one.", "The values with spin–orbit coupling rest on a further run, with no atom moved. All the others leave it out.", "The hull is built from a list of measured and predicted phases of these elements, in the same method. Most of those were relaxed by a learned potential and then loosely by DFT, which in a few left the potential's cell as it was.", "The states at the Fermi level are averaged over about 0.1 eV.", "A label such as Sn1 counts that element's sites, in the structure's order.", "The formation energy is relative to bcc Ba, fcc Sr (ferromagnetic in r²SCAN, unlike the real metal; the moments lower that metal by about 8 meV per Sr atom) and grey Sn.", "r²SCAN puts grey tin, the reference for Sn, about 0.1 eV per atom too far below white tin, the metal (against the real difference in Mehl et al., arXiv:2010.07168). So a metal's formation energy can be about 0.1 eV too high for each Sn atom, as our fit to measured intermetallics also finds, with a wide scatter. That changes its energy above the hull only where elemental Sn is a competing phase."], "caution": "Some of these results are doubtful; see the notes after them.", "structure": {"cell": {"a": 7.192, "c": 32.967}, "sites": [["Ba", "6c", 0, 0, 0.2084], ["Sr", "6c", 0, 0, 0.3648], ["Sn", "18h", 0.1389, 0.8611, 0.9561], ["Sn", "18h", 0.1464, 0.8536, 0.5433]], "relaxed_in": "r²SCAN", "before_relaxation": {"source": "a calculated one, made by putting other elements into a structure from the Materials Project or the Crystallography Open Database and relaxing it with the learned potential PET-OMat", "space_group": "R-3m", "cell": {"a": 7.267, "c": 32.635}, "sites": [["Ba", "6c", 0, 0, 0.2085], ["Sr", "6c", 0, 0, 0.3633], ["Sn", "18h", 0.1389, 0.8611, 0.9551], ["Sn", "18h", 0.1483, 0.8517, 0.5443]]}}, "values": {"formation_energy_eV_per_atom": -0.419, "energy_above_hull_meV_per_atom": 69, "cohesive_energy_eV_per_atom": 3.34, "band_gap_eV": 0.0, "states_at_fermi_level_per_eV_per_atom": 0.46, "unenhanced_sommerfeld_coefficient_mJ_per_K2_per_mol_of_atoms": 1.09, "density_g_per_cm3": 6.32, "volume_Å3_per_atom": 30.77, "magnetic_order": "none", "formation_energy_with_spin_orbit_eV_per_atom": -0.42, "band_gap_with_spin_orbit_eV": 0.0, "states_at_fermi_level_with_spin_orbit_per_eV_per_atom": 0.47, "dimensions_of_bonding": 3, "is_polar": false, "nearest_neighbours_Å": {"Sn–Sn": 3.0, "Sr–Sn": 3.47, "Ba–Sn": 3.61}, "neighbours": {"Ba": "12 Sn (9 at 3.61 and 3 at 3.64 Å) [cuboctahedron]", "Sr": "12 Sn (3 at 3.47, 3 at 3.53 and 6 at 3.64 Å) [distorted anticuboctahedron]", "Sn1": "6 Sn (2 at 3.00, 2 at 3.35 and 2 at 3.37 Å), 3 Sr (1 at 3.47 and 2 at 3.64 Å) and 1 Ba at 3.61 Å", "Sn2": "6 Sn (2 at 3.16, 2 at 3.35 and 2 at 3.39 Å), 1 Sr at 3.53 Å and 3 Ba (2 at 3.61 and 1 at 3.64 Å)"}, "lowest_mixture_of_other_formulas": [{"formula": "BaSn2", "space_group": "P-3m1", "share_of_atoms": 0.375, "formation_energy_eV_per_atom": -0.696, "structure_is_from": "the Materials Project"}, {"formula": "SrSn2", "space_group": "P6_3mc", "share_of_atoms": 0.375, "formation_energy_eV_per_atom": -0.604, "structure_is_by_analogy": true}, {"formula": "Sn", "share_of_atoms": 0.25}], "energy_above_that_mixture_meV_per_atom": 69, "lower_form_from_a_second_start": {"space_group": "R-3m", "cell": {"a": 6.975, "c": 36.022}, "sites": [["Ba", "6c", 0, 0, 0.198], ["Sr", "6c", 0, 0, 0.3579], ["Sn", "18h", 0.1453, 0.8547, 0.9516], ["Sn", "18h", 0.1493, 0.8507, 0.5538]]}}, "notes_on_the_results": {"notes": ["Started from a learned potential's guess instead, DFT relaxes the crystal into another form, with space group R-3m and 31.62 Å³ per atom, which is 5 meV per atom lower.", "Neighbours in that form: Ba has 12 Sn (6 at 3.59, 3 at 3.79 and 3 at 3.87 Å) [distorted cuboctahedron]. Sr has 12 Sn (3 at 3.47, 6 at 3.60 and 3 at 3.66 Å) [distorted anticuboctahedron]. Sn1 has 4 Sn (2 at 3.04 and 2 at 3.09 Å), 3 Sr (1 at 3.47 and 2 at 3.60 Å) and 1 Ba at 3.87 Å. Sn2 has 4 Sn (2 at 3.09 and 2 at 3.12 Å), 3 Ba (2 at 3.59 and 1 at 3.79 Å) and 1 Sr at 3.66 Å.", "The other values and the later notes are of the crystal, and not of that form.", "Another structure of this formula, one from Alexandria in space group P-6m2, lies 13 meV per atom below the crystal. That structure has a formation energy of −0.432 eV per atom and 31.0 Å³ per atom, and is listed with 8 atoms in its primitive cell. On its own mesh of k-points, that structure's gap is zero in r²SCAN.", "No lower state came from starting with parallel or opposed spins."]}, "run_times": {"relaxation_and_ground_state": ["The learned potential PET-MAD, first guess at the structure, which DFT may not use (16 atoms): 10 s on 4 vCPUs (AMD EPYC).", "r²SCAN single point, 7 runs (16 atoms): from 14 s (64 k-points, light settings) to 24 s (25 k-points, spin-polarised) on 4 vCPUs (Intel Xeon), summing to 2.4 min.", "r²SCAN single point, 9 runs: from 9 s (16 atoms, 196 k-points) to 33 s (16 atoms, 108 k-points, spin-polarised, light settings) on 16 vCPUs (Intel Xeon), summing to 2.9 min.", "r²SCAN relaxation, 4 runs (16 atoms): from 11 s (32 k-points, 5 steps) to 27 s (196 k-points, 4 steps) on 16 vCPUs (Intel Xeon), summing to 73 s.", "r²SCAN single point with band energies (16 atoms, 108 k-points, bands at 68 k-points): 25 s on 16 vCPUs (Intel Xeon).", "r²SCAN single point with density of states (16 atoms, 49 k-points, 392-point k-mesh for the density of states): 11 s on 16 vCPUs (Intel Xeon).", "r²SCAN+SOC single point with density of states (16 atoms, 49 k-points, 392-point k-mesh for the density of states): 37 s on 16 vCPUs (Intel Xeon).", "Together these used 95 vCPU-minutes."]}}